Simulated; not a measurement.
{"step": "CH3CH2CH2* → CH3CH2CH* + H*", "face": "CsCl-type RuSi(110)", "about": "Part of a network of reactions for the thermal atomic layer deposition of RuSi on itself. The slab was cut from the crystal at rev-vdW-DF2's lattice (a = 2.931 Å), and is 6.3 Å thick, with its lowest 50% of atoms held and Ru and Si outermost. In rev-vdW-DF2 it had the lowest surface energy of 8 endings of 5 low-index faces that aren't polar, each in its smallest cell, at chemical potentials midway between those of the film's equilibria with its two neighbouring solids. In rev-vdW-DF2's tests of this slab with Cl, CO and an adatom, a finer k-mesh than the energies' moved an energy of adsorption by up to 0.03 eV (1.5%), a wider cell (where the site was the same) by 0.02 eV (1.1%), and more held layers by 0.04 eV (2.2%), where the percentages are of those energies' mean size. The film is taken to be this form of the crystal, though it may grow in another, or be amorphous.", "method": "Plane-wave PAW DFT in our DFT code. rev-vdW-DF2 made the structures and vibrations, from starts that learned potentials proposed, and r²SCAN+rVV10, optB88-vdW and RPBE are single points on those structures. optB88-vdW is close kin to rev-vdW-DF2, so their agreement shows little, and RPBE has no dispersion, so it binds large fragments too weakly. A star marks what is adsorbed. Each fragment is alone in its cell on a clean face, where a film that grows is crowded and rough. Energies are electronic, with no zero-point energy unless they say so. The slab is Ru32Si32, with its lowest 32 atoms held, in a cell of 0.97 nm² by 25 Å, with a dipole correction. Its k-mesh is 2×2 shifted for structures and 3×3 for energies, which are extrapolated from a Gaussian smearing of 0.2 eV. Each energy had a search for lower electronic states. rev-vdW-DF2's also tested for a magnet, and the other methods have spin only where it found one. Wavenumbers are with the slab held still, so by the reduced mass the stretch of a bond to one of its atoms is too low, by up to about half where that atom is much the lighter. Reactants and products are each at their lowest found, and apart, from runs that aren't among those timed here. Atoms count as bonded within 1.22 times the sum of their covalent radii plus 0.1 Å, and hollows of different stacking aren't told apart.", "search": "The learned potential PET-MAD began 18 scans and 40 guesses with the bonds half made, and refined the lowest, which it also tried at 24 other places. Another learned potential climbed from 32 copies of the lowest tops. DFT tried 4 of the lowest paths, and a lower one may exist. Moves between sites and conformers are taken to be faster than the step. One calculator jumped between all these structures, which is the likely cause of any warning on its trajectory's energy.", "known_errors": ["Against 15 barriers of small molecules on Ru, Rh, Ir and NiAl, derived from measurements (three are those of functionals that match molecular beams, one of them RPBE), the mean absolute error was 0.41 eV (46% of the mean size) in rev-vdW-DF2, 0.50 (55%) in r²SCAN+rVV10, 0.35 (39%) in optB88-vdW and 0.16 (18%) in RPBE. On average rev-vdW-DF2 put the 7 from the gas 0.56 eV (77%) too low, the 5 splittings on the surface 0.29 eV (31%) too low and the 3 recombinations 0.28 eV (22%) too high. In rev-vdW-DF2, 29 differences between them of over 0.2 eV (0.87 on average) were 58% off, and 86% had the right sign. So rev-vdW-DF2 missed our pass mark (0.2 eV and 25%, with differences under 50% off and 85% right in sign). RPBE met it. Trends between faces are barely tested. No measured case had a halogen, a precursor or a large ligand, or was on Mo or a silicide.", "A random 162 steps were searched again on PET-MAD alone, about three times as hard and from another seed. In rev-vdW-DF2 its top was over 0.1 eV lower (about 14% of a typical barrier) in 24, and that much higher in 11. Only 10 of the lower ones were converged saddles that lead to the products, and those were at most 0.5 eV lower.", "As a test of the program alone, VASP made r²SCAN+rVV10 single points on the same structures for 1099 steps of smaller fragments without spin. Its barriers differed from our DFT code's by a mean 0.004 eV (0.6% of their mean size), and by at most 0.03."], "outcome": "The top is a saddle that was converged on DFT's forces, with a negative curvature along its mode. DFT relaxations from its two sides gave the structures before and after it. Those could stop at 0.05 eV/Å, so either may be a shelf and no true minimum.", "top_above_the_reactants_eV": {"rev-vdW-DF2": 0.69, "r²SCAN+rVV10": 0.66, "optB88-vdW": 0.81, "RPBE": 0.85, "range": "0.19 eV, 25% of their mean size (0.15 eV without RPBE)"}, "reaction_energy_eV": {"rev-vdW-DF2": 0.39, "r²SCAN+rVV10": 0.36, "optB88-vdW": 0.48, "RPBE": 0.54, "range": "0.18 eV, 41% of their mean size (0.12 eV without RPBE)", "signs": "agree"}, "rates": {"about": "By transition-state theory, at kT/h over the highest in free energy of the top and the two sides, with no tunnelling, diffusion or count of equivalent paths. Where two fragments meet, a constant is per site, and is to be multiplied by both coverages. The adsorbate's atoms vibrate harmonically on a rigid slab, with imaginary modes and those under 50 cm⁻¹ raised to that, which understates the entropy of what is loosely bound.", "°C": [200, 300, 400], "forward": {"rev-vdW-DF2_zero_point_change_to_the_top_eV": -0.13, "rev-vdW-DF2_prefactor_over_the_top_at_300_°C_per_s": "3.5e+12", "log10_rate_constant_per_s": {"rev-vdW-DF2": [6.5, 7.6, 8.4], "r²SCAN+rVV10": [6.9, 7.9, 8.6], "optB88-vdW": [5.3, 6.6, 7.5], "RPBE": [4.9, 6.3, 7.2], "range": [2.0, 1.6, 1.4], "range_without_RPBE": [1.6, 1.3, 1.1]}}, "backward": {"rev-vdW-DF2_zero_point_change_to_the_top_eV": 0.02, "rev-vdW-DF2_prefactor_over_the_top_at_300_°C_per_s": "2.6e+12", "log10_rate_constant_per_s": {"rev-vdW-DF2": [9.0, 9.6, 10.0], "r²SCAN+rVV10": [9.0, 9.6, 10.1], "optB88-vdW": [8.7, 9.4, 9.8], "RPBE": [9.0, 9.6, 10.0], "range": [0.3, 0.2, 0.3], "range_without_RPBE": [0.3, 0.2, 0.3]}}}, "in_rev-vdW-DF2": {"apart": {"CH3CH2CH2*": "C to 1 Ru", "CH3CH2CH*": "C to 2 Ru and 1 Si; H to 1 Ru", "H*": "H to 1 Ru"}, "along_the_path": {"before": {"eV_against_the_top_on_the_structures_mesh": -0.43, "parting_C1–H2_Å": 1.14, "bonded": "C to 1 Si"}, "top": {"eV_against_the_top_on_the_structures_mesh": 0.0, "parting_C1–H2_Å": 1.61, "bonded": "C to 2 Ru and 1 Si; H to 1 Ru (×2)"}, "after": {"eV_against_the_top_on_the_structures_mesh": -0.28, "parting_C1–H2_Å": 2.4, "bonded": "C to 2 Ru and 1 Si; H to 1 Ru (×2)"}}, "at_the_top": {"bonds_to_the_slab_Å": {"C1–Si(s)": [1.9], "C1–Ru(s)": [2.24, 2.48], "H2–Ru(s)": [1.64], "H3–Ru(s)": [1.97]}, "own_bonds_Å": {"C1–H3": 1.15, "C1–C4": 1.54, "C4–C7": 1.53}, "bader_charge_e": -0.8, "bader_charges_e": {"C1": -0.84, "C4": 0.07, "C7": 0.02}, "work_function_eV": {"clean": 5.14, "with_it": 4.57}, "d_band_centre_of_the_bonded_atoms_when_clean_eV": -1.33, "largest_move_of_a_slab_atom_Å": 0.19, "wavenumbers_cm-1": "766i 71 106 144 238 242 312 438 495 555 775 855 879 1015 1035 1058 1238 1285 1359 1381 1417 1437 1441 1947 2359 2899 2922 2937 2984 3008", "structure_Å": "C1 0.00 0.00 1.41; H2 -0.23 1.58 1.59; H3 -1.08 -0.34 1.66; C4 0.70 -0.09 2.78; H5 0.21 0.61 3.49; H6 1.74 0.26 2.66; C7 0.68 -1.50 3.36; H8 1.25 -2.20 2.73; H9 1.12 -1.51 4.37; H10 -0.35 -1.88 3.44; Si(s) 0.95 -0.86 0.00; Ru(s) -0.16 1.69 -0.05; Ru(s) -1.83 -0.66 -0.13"}}, "run_times": ["a search for a fragment's poses with the learned potential PET-MAD (74 atoms): 334 s on 16 vCPUs (AMD EPYC).", "a search for a step's saddles with the learned potential PET-MAD (74 atoms): 756 s on 16 vCPUs (AMD EPYC).", "rev-vdW-DF2 search for a saddle and its ends in our DFT code, with the learned potential PET-MAD choosing the steps, 2 runs (74 atoms): 388 to 732 s each on 16 vCPUs (AMD EPYC).", "rev-vdW-DF2 relaxation of a slab in our DFT code (64 atoms): 22 s on 16 vCPUs (AMD EPYC).", "rev-vdW-DF2 single point on a slab in our DFT code, with a search for lower electronic states, 3 runs (64 to 74 atoms): 13 to 241 s each on 16 vCPUs (AMD EPYC).", "r²SCAN+rVV10 single point on a slab in our DFT code, with a search for lower electronic states, 2 runs (64 to 74 atoms): 79 to 127 s each on 16 vCPUs (AMD EPYC).", "optB88-vdW single point on a slab in our DFT code, with a search for lower electronic states, 2 runs (64 to 74 atoms): 22 to 64 s each on 16 vCPUs (AMD EPYC).", "RPBE single point on a slab in our DFT code, with a search for lower electronic states, 2 runs (64 to 74 atoms): 19 to 38 s each on 16 vCPUs (AMD EPYC).", "searches for saddles and their ends with a learned potential, and not DFT (74 atoms): 6 s on one shared H100.", "rev-vdW-DF2 force constants of an adsorbate by finite differences in our DFT code, 2 runs (74 atoms): 367 to 392 s each on 16 vCPUs (AMD EPYC)."]}